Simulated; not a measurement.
{"formula": "Y4PdPS2", "space_group": "P2/m", "property": "orbital make-up of the electronic states", "method": {"name": "r²SCAN, with Löwdin's projections of the states", "program": "our DFT code", "known_error": "In our tests on 61 crystals, our DFT code and VASP agreed within 0.05 eV on a centre and 1 point on a share nine times in ten, but another choice of orbitals often changes a share by 10 to 60% of itself, and typically moves a centre by 0.1 eV, or by 0.3 for an early metal's d and 0.7 for a metal's p."}, "notes": ["Our DFT code projects the states on free atoms' orbitals, made orthogonal by Löwdin's method, and our own script averages over energy, so counts and shares are approximate.", "A shell's centre is the mean energy of the middle 80% of its filled states, over all its element's atoms, and its marks are the means around their 10% and 90% points. Its count includes its share of the bonds, so a formally empty shell has one too.", "Energies are from the Fermi level, and states are counted down to −12 eV, or −17 for Y 4d, P 3p and S 3p. A shell may have gaps between its marks, so its centre is a mean and needn't be a level. Weight in a distant band can pull a mark far out, and the centre too.", "Densities of states are of both spins, and are converged to about 5%, except beside narrow peaks and in dips. Those at the Fermi level are averaged over about 0.1 eV, so beside a steep edge they take in its tail.", "The rest of the states lies in shells that aren't named, such as most elements' outer s, or in no orbital, as between the atoms. Most metals' empty p shells aren't projected on, so their neighbours' counts and shares take in part of that weight.", "The d shell of Y is wide enough to take in part of the neighbours' states, so its weight in the filled states and at the Fermi level can be too high."], "structure": {"cell": {"a": 6.884, "b": 3.95, "c": 6.951, "beta": 108.61}, "sites": [["Y", "2m", 0.255, 0, 0.754], ["Y", "2n", 0.2549, 0.5, 0.2524], ["Pd", "1a", 0, 0, 0], ["P", "1e", 0.5, 0.5, 0], ["S", "1f", 0, 0.5, 0.5], ["S", "1g", 0.5, 0, 0.5]], "relaxed_in": "r²SCAN", "starting_structure": "a calculated one from the Alexandria database"}, "values": {"filled_shells": {"Y 4d": {"electrons_per_atom": 2.0, "centre_eV": -3.12, "lower_mark_eV": null, "upper_mark_eV": -0.2}, "Pd 4d": {"electrons_per_atom": 9.3, "centre_eV": -3.53, "lower_mark_eV": -4.0, "upper_mark_eV": -2.9}, "P 3p": {"electrons_per_atom": 4.0, "centre_eV": -3.1, "lower_mark_eV": -4.3, "upper_mark_eV": -2.2}, "S 3p": {"electrons_per_atom": 4.7, "centre_eV": -5.02, "lower_mark_eV": -5.9, "upper_mark_eV": -3.6}}, "states_at_the_fermi_level_per_eV_per_atom": 0.45, "mean_states_per_eV_per_atom_in_ranges_from_the_fermi_level": {"−1.5 to 0 eV": 0.25, "−0.3 to 0 eV": 0.55, "0 to 0.3 eV": 0.43, "0 to 1.5 eV": 0.5}, "shares_at_the_fermi_level_percent": {"Y 4d": 80, "Pd 4d": 3, "S 3p": 2, "P 3p": 2, "the rest": 12}, "states_at_the_fermi_level_per_eV_per_atom_of_its_element": {"Y 4d": 0.71, "Pd 4d": 0.12, "P 3p": 0.069, "S 3p": 0.039}}, "ground_state": {"method": "r²SCAN", "program": "our DFT code", "energy_above_hull_meV_per_atom": 95, "magnetic_order": "none"}, "notes_on_the_results": {"notes": ["Part of Y 4d lies far down, among the s bands, which pull its lower mark down to −8.7 eV, so that isn't given as a value.", "Within 1.5 eV of the Fermi level the density of states, per eV and atom and averaged over about 0.1 eV, is highest (0.69) at −0.30 eV. Unaveraged, it is under 0.002, as in a gap or a very light band, from about −1.88 to −0.93 eV."]}, "run_times": {"this_property": ["Our DFT code, r²SCAN single point with density of states (8 atoms, 324 k-points, 1,700-point k-mesh for the density of states): 21 s on 16 vCPUs (AMD EPYC)."]}}